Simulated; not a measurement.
{"series": "H₂ molecules in amorphous Ga–Zn oxide (Ga:Zn = 1:5)", "what_changes": "the site", "about": "These values are gathered from the members' own records, and the series may have further members that aren't given here. A pair of members is compared in the methods that have both. The methods disagree on it if two put it in opposite orders, each by more than any stated margin, and it's otherwise too close to tell if one is within that margin. Signs are counted likewise. A percentage is null where the mean size is within the margin. Agreement between methods doesn't show that they're right.", "quantities": [{"quantity": "the formation energy at charge 0, where H₂ stays whole, in eV", "methods_and_checks": ["Plane-wave PAW DFT, in periodic amorphous cells of about 72 metal atoms that a learned potential quenched and r²SCAN relaxed. r²SCAN found the structures, and the hybrids are single points there. DD-PBE0 has 1/ε∞ of exact exchange, and HISS is a double range-separated hybrid. \"HSE06, relaxed\" is no single point, but has each structure converged again in HSE06. At each charge DFT relaxed starting structures about the site, and for a full shell that stayed there a learned potential proposed more. The lowest form at the site was taken, which needn't be the lowest in the cell. Where hops were searched, it then settled, step by step, into any lower minimum that it reaches with its electrons kept, either over less than 0.2 eV or, if that minimum is no hop away, by a way no higher than its lowest hop. Values are for the settled form unless they say otherwise. Only intact H₂ was searched, and a split pair may lie lower. Its turning is treated as a harmonic vibration, which is crude in a wide void. A formation energy has the Fermi level at the conduction edge, counts O from ½O₂ and H from ½H₂ at rest, and has Kumagai and Oba's correction for a charge's images. A level (q/q′) is the Fermi level at which those charges tie. Levels are counted from the same method's conduction edge in the perfect cell, with its atoms at rest, so a negative one is in the gap and a positive one in the band. A site that has no such form, as one that traps nothing, has no value. From each method's conduction edge, 29 levels lay on average 0.57 eV higher in r²SCAN than in the RPA with G₀W₀'s edge, and 0.40 higher in HSE06 (19 and 14% of G₀W₀'s gap). DD-PBE0's and HISS's differed from the RPA's by 2 and 5% of it (root mean squares), though their gaps are 17% wider. In a larger sample r²SCAN's offset from the RPA was about 60% greater in Ga₂O₃ than in In-rich films, and HSE06's 35% (from seven and eight levels), so both probably understate a fall in levels with Ga. Shallow forms may ionise in a larger cell, and are commonest in films with little Ga. We found no measured energy of H₂ in such a film, so that is unchecked. In crystalline ZnO, r²SCAN's harmonic H–H stretch was 1.4% under the one that measured lines imply."], "members": [{"member": "cell 1, site 116", "r²SCAN": -0.03, "HSE06": 0.09, "DD-PBE0": 0.08, "HISS": 0.05, "HSE06, relaxed": 0.09}, {"member": "cell 2, site 92", "r²SCAN": 0.03, "HSE06": 0.15, "DD-PBE0": 0.13, "HISS": 0.09, "HSE06, relaxed": 0.15}, {"member": "cell 3, site 72", "r²SCAN": -0.04, "HSE06": 0.06, "DD-PBE0": 0.05, "HISS": 0.02, "HSE06, relaxed": 0.06}, {"member": "cell 4, site 113", "r²SCAN": -0.03, "HSE06": 0.08, "DD-PBE0": 0.05, "HISS": -0.02, "HSE06, relaxed": 0.1}, {"member": "cell 5, site 83", "r²SCAN": 0.11, "HSE06": 0.23, "DD-PBE0": 0.2, "HISS": 0.14, "HSE06, relaxed": 0.23}, {"member": "cell 6, site 84", "r²SCAN": 0.17, "HSE06": 0.33, "DD-PBE0": 0.3, "HISS": 0.28, "HSE06, relaxed": 0.32}, {"member": "cell 7, site 133", "r²SCAN": 0.12, "HSE06": 0.23, "DD-PBE0": 0.21, "HISS": 0.16, "HSE06, relaxed": 0.23}], "agreement": {"margin": 0.05, "all methods": {"on_each_member's_sign": {"agree": 3, "disagree": 0, "too_close_to_tell": 4}, "on_each_pair's_order": {"agree": 13, "disagree": 0, "too_close_to_tell": 8}}, "HSE06 against r²SCAN": {"on_each_member's_sign": {"agree": 3, "disagree": 0, "too_close_to_tell": 4}, "on_each_pair's_order": {"agree": 16, "disagree": 0, "too_close_to_tell": 5}, "mean_difference": 0.12, "mean_absolute_difference_as_percent_of_the_mean_size": 158.5, "mean_absolute_difference_in_changes_between_members_as_percent_of_their_mean_size": 19.6}, "DD-PBE0 against r²SCAN": {"on_each_member's_sign": {"agree": 3, "disagree": 0, "too_close_to_tell": 4}, "on_each_pair's_order": {"agree": 15, "disagree": 0, "too_close_to_tell": 6}, "mean_difference": 0.0986, "mean_absolute_difference_as_percent_of_the_mean_size": 130.2, "mean_absolute_difference_in_changes_between_members_as_percent_of_their_mean_size": 18.7}, "HISS against r²SCAN": {"on_each_member's_sign": {"agree": 3, "disagree": 0, "too_close_to_tell": 4}, "on_each_pair's_order": {"agree": 14, "disagree": 0, "too_close_to_tell": 7}, "mean_difference": 0.0557, "mean_absolute_difference_as_percent_of_the_mean_size": 73.6, "mean_absolute_difference_in_changes_between_members_as_percent_of_their_mean_size": 39.3}, "HSE06, relaxed against r²SCAN": {"on_each_member's_sign": {"agree": 3, "disagree": 0, "too_close_to_tell": 4}, "on_each_pair's_order": {"agree": 15, "disagree": 0, "too_close_to_tell": 6}, "mean_difference": 0.121, "mean_absolute_difference_as_percent_of_the_mean_size": 160.4, "mean_absolute_difference_in_changes_between_members_as_percent_of_their_mean_size": 17.8}}}, {"quantity": "the barrier of the lowest hop found at charge 0 (from H₂ to one H on metal and a hydroxyl), in eV", "methods_and_checks": ["Plane-wave PAW DFT, in periodic amorphous cells of about 72 metal atoms that a learned potential quenched and r²SCAN relaxed. r²SCAN found the structures, and the hybrids are single points there. DD-PBE0 has 1/ε∞ of exact exchange, and HISS is a double range-separated hybrid. \"HSE06, relaxed\" is no single point, but has each structure converged again in HSE06. At each charge DFT relaxed starting structures about the site, and for a full shell that stayed there a learned potential proposed more. The lowest form at the site was taken, which needn't be the lowest in the cell. Where hops were searched, it then settled, step by step, into any lower minimum that it reaches with its electrons kept, either over less than 0.2 eV or, if that minimum is no hop away, by a way no higher than its lowest hop. Values are for the settled form unless they say otherwise. Only intact H₂ was searched, and a split pair may lie lower. Its turning is treated as a harmonic vibration, which is crude in a wide void. A hop moves an O or H by over 1.5 Å to another site, or changes what an H is bonded to. It keeps any trapped electrons at every minimum and saddle on its way, and in r²SCAN has a barrier back of at least 0.15 eV. Its barrier is r²SCAN's highest saddle over the start, with no zero-point energy or correction for images. Where it has several, those within 0.1 eV of that one were tested too, and some lower ones, as where its prefactor is large. Its rate adds the waiting time over any of them that lengthens the wait by a quarter or more in some method. An untested one may still be the slowest. A rate is along that one way, and counts no time in any minimum but the start. A hop's end may fall further. A single hop may be undone, so these aren't the activation energies of diffusion. A hop is a site's lowest of its sort in r²SCAN, even where the defect would sooner ionise. A site has no value where none of that sort was converged, and may have none where its search suggests a lower one, so those that have one needn't be typical. Nor has it one in a method in which the hop is shallow, with a filled level at its start or a counted saddle over the conduction edge or within 0.3 eV of it. Against the RPA at the same structures, 36 barriers of defects with H were on average 12% lower in r²SCAN, and 7 to 8% in HSE06 and DD-PBE0, while HISS's scattered by 12%. For 24 of bare vacancies, the root mean square difference was 5% in HSE06 and DD-PBE0, 10% in r²SCAN and 14% in HISS. Converged again in cells eight times as large, in r²SCAN at the lower cutoff, 61 barriers moved by 0.10 eV (root mean square; 12% of their mean), and most where the defect rearranges the film widely. Nine more had saddles whose filled level lay over r²SCAN's conduction edge or within 0.3 eV of it, and at least four of those ionised. Even with their electrons kept at the defect, the nine fell by 25% on average (17% in HSE06 at those structures), and two by over 75%. We found no measured barrier or rate that is known to be this defect's, so these values are unchecked. Models of films' anneals and transistors' drift that were built on like calculations have missed their tests against measurements."], "members": [{"member": "cell 1, site 116", "r²SCAN": 0.45, "HSE06": 0.43, "DD-PBE0": 0.45, "HISS": 0.48, "HSE06, relaxed": 0.44}, {"member": "cell 2, site 92", "r²SCAN": 0.81, "HSE06": 0.84, "DD-PBE0": 0.87, "HISS": 0.97, "HSE06, relaxed": 0.84}, {"member": "cell 3, site 72", "r²SCAN": 0.51, "HSE06": 0.55, "DD-PBE0": 0.54, "HISS": 0.56, "HSE06, relaxed": 0.55}, {"member": "cell 4, site 113", "r²SCAN": 0.44, "HSE06": 0.47, "DD-PBE0": 0.51, "HISS": 0.66, "HSE06, relaxed": 0.48}, {"member": "cell 5, site 83", "r²SCAN": 0.26, "HSE06": 0.27, "DD-PBE0": 0.3, "HISS": 0.41, "HSE06, relaxed": 0.27}, {"member": "cell 6, site 84", "r²SCAN": 0.4, "HSE06": 0.35, "DD-PBE0": 0.36, "HISS": 0.35, "HSE06, relaxed": 0.35}, {"member": "cell 7, site 133", "r²SCAN": 0.82, "HSE06": 0.82, "DD-PBE0": 0.85, "HISS": 0.93, "HSE06, relaxed": 0.82}], "agreement": {"margin": 0.05, "all methods": {"on_each_member's_sign": {"agree": 7, "disagree": 0}, "on_each_pair's_order": {"agree": 15, "disagree": 2, "too_close_to_tell": 4}}, "HSE06 against r²SCAN": {"on_each_member's_sign": {"agree": 7, "disagree": 0}, "on_each_pair's_order": {"agree": 17, "disagree": 0, "too_close_to_tell": 4}, "mean_difference": 0.00571, "mean_absolute_difference_as_percent_of_the_mean_size": 4.9, "mean_absolute_difference_in_changes_between_members_as_percent_of_their_mean_size": 15.6}, "DD-PBE0 against r²SCAN": {"on_each_member's_sign": {"agree": 7, "disagree": 0}, "on_each_pair's_order": {"agree": 16, "disagree": 0, "too_close_to_tell": 5}, "mean_difference": 0.0271, "mean_absolute_difference_as_percent_of_the_mean_size": 7.3, "mean_absolute_difference_in_changes_between_members_as_percent_of_their_mean_size": 17.9}, "HISS against r²SCAN": {"on_each_member's_sign": {"agree": 7, "disagree": 0}, "on_each_pair's_order": {"agree": 15, "disagree": 2, "too_close_to_tell": 4}, "mean_difference": 0.0957, "mean_absolute_difference_as_percent_of_the_mean_size": 20.9, "mean_absolute_difference_in_changes_between_members_as_percent_of_their_mean_size": 45.5}, "HSE06, relaxed against r²SCAN": {"on_each_member's_sign": {"agree": 7, "disagree": 0}, "on_each_pair's_order": {"agree": 17, "disagree": 0, "too_close_to_tell": 4}, "mean_difference": 0.00857, "mean_absolute_difference_as_percent_of_the_mean_size": 4.9, "mean_absolute_difference_in_changes_between_members_as_percent_of_their_mean_size": 15.6}}}, {"quantity": "the barrier of the lowest hop found at charge 0 (H₂ moves to another place), in eV", "methods_and_checks": ["Plane-wave PAW DFT, in periodic amorphous cells of about 72 metal atoms that a learned potential quenched and r²SCAN relaxed. r²SCAN found the structures, and the hybrids are single points there. DD-PBE0 has 1/ε∞ of exact exchange, and HISS is a double range-separated hybrid. \"HSE06, relaxed\" is no single point, but has each structure converged again in HSE06. At each charge DFT relaxed starting structures about the site, and for a full shell that stayed there a learned potential proposed more. The lowest form at the site was taken, which needn't be the lowest in the cell. Where hops were searched, it then settled, step by step, into any lower minimum that it reaches with its electrons kept, either over less than 0.2 eV or, if that minimum is no hop away, by a way no higher than its lowest hop. Values are for the settled form unless they say otherwise. Only intact H₂ was searched, and a split pair may lie lower. Its turning is treated as a harmonic vibration, which is crude in a wide void. A hop moves an O or H by over 1.5 Å to another site, or changes what an H is bonded to. It keeps any trapped electrons at every minimum and saddle on its way, and in r²SCAN has a barrier back of at least 0.15 eV. Its barrier is r²SCAN's highest saddle over the start, with no zero-point energy or correction for images. Where it has several, those within 0.1 eV of that one were tested too, and some lower ones, as where its prefactor is large. Its rate adds the waiting time over any of them that lengthens the wait by a quarter or more in some method. An untested one may still be the slowest. A rate is along that one way, and counts no time in any minimum but the start. A hop's end may fall further. A single hop may be undone, so these aren't the activation energies of diffusion. A hop is a site's lowest of its sort in r²SCAN, even where the defect would sooner ionise. A site has no value where none of that sort was converged, and may have none where its search suggests a lower one, so those that have one needn't be typical. Nor has it one in a method in which the hop is shallow, with a filled level at its start or a counted saddle over the conduction edge or within 0.3 eV of it. Against the RPA at the same structures, 36 barriers of defects with H were on average 12% lower in r²SCAN, and 7 to 8% in HSE06 and DD-PBE0, while HISS's scattered by 12%. For 24 of bare vacancies, the root mean square difference was 5% in HSE06 and DD-PBE0, 10% in r²SCAN and 14% in HISS. Converged again in cells eight times as large, in r²SCAN at the lower cutoff, 61 barriers moved by 0.10 eV (root mean square; 12% of their mean), and most where the defect rearranges the film widely. Nine more had saddles whose filled level lay over r²SCAN's conduction edge or within 0.3 eV of it, and at least four of those ionised. Even with their electrons kept at the defect, the nine fell by 25% on average (17% in HSE06 at those structures), and two by over 75%. We found no measured barrier or rate that is known to be this defect's, so these values are unchecked. Models of films' anneals and transistors' drift that were built on like calculations have missed their tests against measurements."], "members": [{"member": "cell 1, site 116", "r²SCAN": 0.75, "HSE06": 0.73, "DD-PBE0": 0.72, "HISS": 0.7, "HSE06, relaxed": 0.73}, {"member": "cell 2, site 92", "r²SCAN": 1.18, "HSE06": 1.19, "DD-PBE0": 1.21, "HISS": 1.32, "HSE06, relaxed": 1.18}, {"member": "cell 3, site 72", "r²SCAN": 1.16, "HSE06": 1.19, "DD-PBE0": 1.18, "HISS": 1.19, "HSE06, relaxed": 1.19}, {"member": "cell 4, site 113", "r²SCAN": 0.82, "HSE06": 0.84, "DD-PBE0": 0.86, "HISS": 0.92, "HSE06, relaxed": 0.85}, {"member": "cell 6, site 84", "r²SCAN": 0.62, "HSE06": 0.63, "DD-PBE0": 0.64, "HISS": 0.65, "HSE06, relaxed": 0.63}, {"member": "cell 7, site 133", "r²SCAN": 0.55, "HSE06": 0.55, "DD-PBE0": 0.54, "HISS": 0.48, "HSE06, relaxed": 0.55}], "agreement": {"margin": 0.05, "all methods": {"on_each_member's_sign": {"agree": 6, "disagree": 0}, "on_each_pair's_order": {"agree": 13, "disagree": 0, "too_close_to_tell": 2}}, "HSE06 against r²SCAN": {"on_each_member's_sign": {"agree": 6, "disagree": 0}, "on_each_pair's_order": {"agree": 14, "disagree": 0, "too_close_to_tell": 1}, "mean_difference": 0.00833, "mean_absolute_difference_as_percent_of_the_mean_size": 1.8, "mean_absolute_difference_in_changes_between_members_as_percent_of_their_mean_size": 6.4}, "DD-PBE0 against r²SCAN": {"on_each_member's_sign": {"agree": 6, "disagree": 0}, "on_each_pair's_order": {"agree": 14, "disagree": 0, "too_close_to_tell": 1}, "mean_difference": 0.0117, "mean_absolute_difference_as_percent_of_the_mean_size": 3.0, "mean_absolute_difference_in_changes_between_members_as_percent_of_their_mean_size": 9.7}, "HISS against r²SCAN": {"on_each_member's_sign": {"agree": 6, "disagree": 0}, "on_each_pair's_order": {"agree": 13, "disagree": 0, "too_close_to_tell": 2}, "mean_difference": 0.03, "mean_absolute_difference_as_percent_of_the_mean_size": 8.3, "mean_absolute_difference_in_changes_between_members_as_percent_of_their_mean_size": 31.0}, "HSE06, relaxed against r²SCAN": {"on_each_member's_sign": {"agree": 6, "disagree": 0}, "on_each_pair's_order": {"agree": 14, "disagree": 0, "too_close_to_tell": 1}, "mean_difference": 0.00833, "mean_absolute_difference_as_percent_of_the_mean_size": 1.8, "mean_absolute_difference_in_changes_between_members_as_percent_of_their_mean_size": 7.2}}}]}